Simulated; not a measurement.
{"conductor": "Al3Ir (space group P6_3/mmc)", "space_group": "P6_3/mmc (194)", "shape": "a free-standing (11-20) film", "atoms_in_the_bare_cut's_repeat": "Al24Ir8", "nominal_thickness_nm_at_r²SCAN's_lattice": 0.85, "series": ["The (11-20) films of Al3Ir (space group P6_3/mmc)"], "about": "The ballistic conductance counts the channels that are open along the current, with the atoms at rest. It's the most that this perfect periodic structure could pass, with ideal contacts, and isn't a resistivity: a real line conducts far less once it's longer than a mean free path, and roughness can scatter its surface's states most.", "method": "Plane-wave PAW DFT in VASP, in r²SCAN, PBEsol, RPBE and PBEsol+SOC, at 450 eV, with the datasets Al and Ir, about 15 Å of vacuum and no dipole correction. The structure is r²SCAN's, and in PBEsol and RPBE it's scaled evenly to that method's own bulk volume, without being relaxed again. PBEsol+SOC adds spin–orbit coupling to PBEsol's converged potential, without further self-consistency. The self-consistent run, which gives the work function, has a Gaussian smearing of 0.06 eV, and k-points that span 60 Å or more. In its fixed potential we took the bands and their slopes at 42 k-points in r²SCAN. Our own script then continued each level linearly across its cell of that mesh, found the chemical potential at 300 K, and averaged the number of open channels over the electrons' energies. The bulk's values are calculated likewise, along the same direction. The nominal thickness is that of a layer that holds the conductor's atoms at the bulk's mean volume for an atom. The excess energy is at 0 K, over as much of the bulk crystal as its atoms make. 1 fΩ m² is 10⁻¹⁵ Ω m², and one quantum is 77.5 µS.", "structure_found_by": "It's a flat cut through the crystal. It keeps r²SCAN's bulk lattice along its plane, in the shortest repeat. PBEsol relaxed all its atoms, both as cut and from a shaken start with no symmetry. The shaken one ended no lower, to within 9 meV, so r²SCAN then relaxed the other. Longer repeats and other packings weren't searched, so it needn't be the lowest form, and a real film might reconstruct or break up. r²SCAN's relaxation has 0.1 eV of smearing, and k-points that span 40 Å or more. With those it also tried a start with parallel moments and one with mixed signs. No moment of 0.1 μB stayed that lowers the cell by 3 meV, so the final runs start with no spin.", "tests": "Our sums gave free electrons' exact conductance within 1% in one, two and three dimensions, but they can miscount at a node or a small gap, usually upwards, unless the mesh there is very fine. Several metals' bulk conductances are within about 1% of those that a second code, our DFT code, gave by another method, and CoSi's and CuAl2's within 3%. A finer mesh moved most tested bulks' by at most about 1%. In seven films, of Cu, Ru, Mo, NiAl, MoP, CoSi and NbAs, a cutoff of 600 eV, 5 Å more vacuum, denser k-points or a finer mesh for the bands moved r²SCAN's conductance by at most 1.1%, its excess energy by 0.4% and its work function by 0.03 eV (0.7%). ", "lab_check": "The conductance hasn't been checked against measurements. The work functions missed our check, on 24 clean faces of ten elements, in films of 1.5 nm or more, against Derry, Kern and Worth's recommended values (as arXiv:1902.07811 quotes them). On average r²SCAN's were 0.28 eV (5.9%) off, PBEsol's 0.20 eV (4.2%) and RPBE's 0.41 eV (8.7%), mostly too low, where our mark was 5%. Their changes between faces were 38 to 43% off, against a mark of 35%, though about 89% had the right sign.", "results": {"r²SCAN": {"ballistic_conductance_along": {"[1-100]": {"in_quanta_of_2e2_over_h_per_nm_of_width": 5.14, "per_area_of_the_cross_section_per_fOhm_m2": 0.466, "the_bulk's_per_fOhm_m2": 0.234, "over_the_bulk's": 1.99, "quanta_with_the_chemical_potential_shifted_by_eV": {"-0.2": 5.67, "-0.1": 5.48, "+0.1": 4.55, "+0.2": 4.66}}, "[0001]": {"in_quanta_of_2e2_over_h_per_nm_of_width": 2.93, "per_area_of_the_cross_section_per_fOhm_m2": 0.265, "the_bulk's_per_fOhm_m2": 0.333, "over_the_bulk's": 0.797, "quanta_with_the_chemical_potential_shifted_by_eV": {"-0.2": 3.12, "-0.1": 3.11, "+0.1": 2.91, "+0.2": 3.22}}}, "density_of_states_at_the_chemical_potential_per_eV_and_atom_of_the_conductor": 0.244, "the_bulk's_density_of_states": 0.224, "work_function_eV": 4.67, "excess_energy_eV_per_atom": 0.316, "excess_energy_per_nominal_surface_J_m2": 1.42}, "PBEsol": {"lengths_scaled_by": 0.9998, "ballistic_conductance_along": {"[1-100]": {"in_quanta_of_2e2_over_h_per_nm_of_width": 4.74, "per_area_of_the_cross_section_per_fOhm_m2": 0.43, "the_bulk's_per_fOhm_m2": 0.264, "over_the_bulk's": 1.63, "quanta_with_the_chemical_potential_shifted_by_eV": {"-0.2": 5.38, "-0.1": 4.87, "+0.1": 4.37, "+0.2": 4.53}}, "[0001]": {"in_quanta_of_2e2_over_h_per_nm_of_width": 3.14, "per_area_of_the_cross_section_per_fOhm_m2": 0.285, "the_bulk's_per_fOhm_m2": 0.392, "over_the_bulk's": 0.727, "quanta_with_the_chemical_potential_shifted_by_eV": {"-0.2": 3.27, "-0.1": 3.16, "+0.1": 3.22, "+0.2": 3.74}}}, "density_of_states_at_the_chemical_potential_per_eV_and_atom_of_the_conductor": 0.272, "the_bulk's_density_of_states": 0.249, "work_function_eV": 4.63, "excess_energy_eV_per_atom": 0.322, "excess_energy_per_nominal_surface_J_m2": 1.44}, "RPBE": {"lengths_scaled_by": 1.0118, "ballistic_conductance_along": {"[1-100]": {"in_quanta_of_2e2_over_h_per_nm_of_width": 4.42, "per_area_of_the_cross_section_per_fOhm_m2": 0.397, "the_bulk's_per_fOhm_m2": 0.255, "over_the_bulk's": 1.56, "quanta_with_the_chemical_potential_shifted_by_eV": {"-0.2": 5.41, "-0.1": 5.47, "+0.1": 4.48, "+0.2": 4.89}}, "[0001]": {"in_quanta_of_2e2_over_h_per_nm_of_width": 3.13, "per_area_of_the_cross_section_per_fOhm_m2": 0.281, "the_bulk's_per_fOhm_m2": 0.377, "over_the_bulk's": 0.745, "quanta_with_the_chemical_potential_shifted_by_eV": {"-0.2": 3.3, "-0.1": 3.08, "+0.1": 3.09, "+0.2": 3.58}}}, "density_of_states_at_the_chemical_potential_per_eV_and_atom_of_the_conductor": 0.277, "the_bulk's_density_of_states": 0.251, "work_function_eV": 4.47, "excess_energy_eV_per_atom": 0.261, "excess_energy_per_nominal_surface_J_m2": 1.14}, "PBEsol+SOC": {"lengths_scaled_by": 0.9998, "ballistic_conductance_along": {"[1-100]": {"in_quanta_of_2e2_over_h_per_nm_of_width": 4.56, "per_area_of_the_cross_section_per_fOhm_m2": 0.414, "the_bulk's_per_fOhm_m2": 0.261, "over_the_bulk's": 1.59, "quanta_with_the_chemical_potential_shifted_by_eV": {"-0.2": 4.15, "-0.1": 5.06, "+0.1": 4.5, "+0.2": 4.7}}, "[0001]": {"in_quanta_of_2e2_over_h_per_nm_of_width": 2.83, "per_area_of_the_cross_section_per_fOhm_m2": 0.257, "the_bulk's_per_fOhm_m2": 0.379, "over_the_bulk's": 0.678, "quanta_with_the_chemical_potential_shifted_by_eV": {"-0.2": 2.46, "-0.1": 2.76, "+0.1": 2.78, "+0.2": 3.23}}}, "density_of_states_at_the_chemical_potential_per_eV_and_atom_of_the_conductor": 0.278, "the_bulk's_density_of_states": 0.254}}, "agreement_on_the_conductance_per_area": {"[1-100]": {"range_across_methods_as_percent_of_their_mean": 16, "it_is": "above the bulk's in every method"}, "[0001]": {"range_across_methods_as_percent_of_their_mean": 10, "it_is": "below the bulk's in every method"}}, "inside_the_film": {"about": "In r²SCAN. The shares of the conductance along [1-100] weigh each state by its projections on the atoms' spheres, which favour d orbitals.", "layers": 4, "spacings_of_the_top_layers_in_the_bulk_and_here_A": [[2.135, 2.143], [2.135, 2.16], [2.135, 2.143]], "percent_of_the_conductance_by_layer_from_the_top": [["Al6Ir2", 29.8], ["Al6Ir2", 20.2], ["Al6Ir2", 20.2], ["Al6Ir2", 29.8]]}, "structure_in_r²SCAN": {"repeat_A": [[7.3947, 0.0, 0.0], [0.0, 7.7377, 0.0]], "currents'_directions": {"[1-100]": [1.0, 0.0, 0.0], "[0001]": [0.0, -1.0, 0.0]}, "atoms_A": [["Ir", 1.159, 1.934, 7.664], ["Ir", 6.235, -1.934, 7.664], ["Al", 6.197, 0.62, 7.43], ["Al", 1.198, 4.489, 7.43], ["Al", 1.198, -0.62, 7.43], ["Al", 6.197, 3.249, 7.43], ["Al", 3.631, 1.934, 7.383], ["Al", 3.764, -1.934, 7.383], ["Ir", 4.82, 1.934, 9.653], ["Ir", 2.575, -1.934, 9.653], ["Al", 2.431, 0.606, 9.578], ["Al", 4.964, 4.475, 9.578], ["Al", 4.964, -0.606, 9.578], ["Al", 2.431, 3.263, 9.578], ["Al", -0.111, 1.934, 9.669], ["Al", 0.111, -1.934, 9.669], ["Ir", 1.122, 1.934, 11.747], ["Ir", 6.272, -1.934, 11.747], ["Al", 6.128, 0.606, 11.822], ["Al", 1.266, 4.475, 11.822], ["Al", 1.266, -0.606, 11.822], ["Al", 6.128, 3.263, 11.822], ["Al", 3.586, 1.934, 11.731], ["Al", 3.809, -1.934, 11.731], ["Ir", 4.857, 1.934, 13.736], ["Ir", 2.538, -1.934, 13.736], ["Al", 2.5, 0.62, 13.97], ["Al", 4.895, 4.489, 13.97], ["Al", 4.895, -0.62, 13.97], ["Al", 2.5, 3.249, 13.97], ["Al", -0.066, 1.934, 14.017], ["Al", 0.066, -1.934, 14.017]]}, "run_times": ["r²SCAN relaxation of a bulk crystal, in VASP, 2 runs (8 atoms): 83 to 162 s each on 16 vCPUs (AMD EPYC, Intel Xeon).", "r²SCAN bands of a bulk crystal, in VASP (8 atoms): 291 s on 32 vCPUs (AMD EPYC).", "PBEsol relaxation of a bulk crystal, in VASP, 2 runs (8 atoms): 23 to 60 s each on 16 vCPUs (AMD EPYC, Intel Xeon).", "PBEsol bands of a bulk crystal, in VASP (8 atoms): 120 s on 32 vCPUs (Intel Xeon).", "RPBE relaxation of a bulk crystal, in VASP, 2 runs (8 atoms): 17 to 88 s each on 16 vCPUs (AMD EPYC).", "RPBE bands of a bulk crystal, in VASP (8 atoms): 118 s on 32 vCPUs (AMD EPYC).", "PBEsol bands with spin–orbit coupling of a bulk crystal, in VASP (8 atoms): 582 s on 32 vCPUs (Intel Xeon).", "PBEsol relaxation of a film, in VASP, 2 runs (32 atoms): 446 to 863 s each on 32 vCPUs (AMD EPYC, Intel Xeon).", "r²SCAN relaxation of a film, in VASP (32 atoms): 897 s on 32 vCPUs (AMD EPYC).", "r²SCAN single point of a film, in VASP, 2 runs (32 atoms): 583 to 919 s each on 32 vCPUs (AMD EPYC).", "r²SCAN bands of a film, in VASP (32 atoms): 2,000 s on 32 vCPUs (AMD EPYC).", "r²SCAN single point of a bulk crystal, in VASP (8 atoms): 347 s on 16 vCPUs (AMD EPYC).", "PBEsol bands of a film, in VASP (32 atoms): 738 s on 32 vCPUs (AMD EPYC).", "PBEsol single point of a bulk crystal, in VASP (8 atoms): 83 s on 16 vCPUs (Intel Xeon).", "RPBE bands of a film, in VASP (32 atoms): 775 s on 32 vCPUs (Intel Xeon).", "RPBE single point of a bulk crystal, in VASP (8 atoms): 83 s on 16 vCPUs (AMD EPYC).", "PBEsol bands with spin–orbit coupling of a film, in VASP (32 atoms): 2,635 s on 32 vCPUs (AMD EPYC)."]}